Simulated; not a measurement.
{"formula": "MnTe3", "space_group": "P2_1/c", "property": "one free layer's structure and bands, and the energy to peel it off the crystal", "method": {"name": "r²SCAN+rVV10", "program": "dft", "known_error": "Layers with moments or a Hubbard U are all but untested against measurement, and in our tests of r²SCAN+rVV10 on others its exfoliation energies lay within the wide scatter of measurements for three crystals and 35% under the one measurement for a fourth, and of gapless layers only graphene has been compared, whose work function it put 0.3 eV too low."}, "notes": ["The layer's values leave out spin–orbit coupling.", "The free layer keeps the order of spins that it has within the crystal, and no other was tried.", "r²SCAN can give a metal moments that the real one lacks, so the layer's may be false, and so may the bands that it has with them.", "The shortest contact between the crystal's layers is Te–Te.", "The layer was relaxed with about 14 Å of vacuum between its images, keeping its symmetry, and wasn't tested for distortions or unstable vibrations. Its cell is converged to about 0.3% by its stress, with any steps made between relaxations in fixed cells.", "The space group and the ground state are the bulk crystal's, as are the sizes of the errors in the later notes, though their warnings about the method hold for the layer too.", "The remaining notes are on the crystal's structure and ground state.", "r²SCAN+rVV10 can give a metal moments that are too large, or that the real one lacks, and can choose the wrong order."], "caution": "The crystal's structure or ground state is in some doubt; see the notes after the results.", "structure": {"free_layer": {"layer_group_in_its_standard_setting": "pman", "cell": {"a": 11.326, "b": 11.563, "gamma": 90.0}, "columns": ["element", "x", "y", "height_Å", "moment_within_its_sphere_μB"], "atoms": [["Mn", 0.7283, 0.5, -0.026, -4.01], ["Mn", 0.7717, 0.0, -0.026, 4.01], ["Mn", 0.0, 0.335, 0.0, 3.84], ["Mn", 0.0, 0.665, 0.0, 3.84], ["Mn", 0.5, 0.165, 0.0, -3.84], ["Mn", 0.5, 0.835, 0.0, -3.84], ["Mn", 0.2283, 0.0, 0.026, 4.01], ["Mn", 0.2717, 0.5, 0.026, -4.01], ["Te", 0.5602, 0.5, -2.079, 0.02], ["Te", 0.9398, 0.0, -2.079, -0.02], ["Te", 0.6751, 0.1553, -1.934, 0.03], ["Te", 0.6751, 0.8447, -1.934, 0.03], ["Te", 0.8249, 0.3447, -1.934, -0.03], ["Te", 0.8249, 0.6553, -1.934, -0.03], ["Te", 0.0888, 0.5, -1.705, -0.02], ["Te", 0.4112, 0.0, -1.705, 0.02], ["Te", 0.1123, 0.1688, -1.52, -0.1], ["Te", 0.1123, 0.8312, -1.52, -0.1], ["Te", 0.3877, 0.3312, -1.52, 0.1], ["Te", 0.3877, 0.6688, -1.52, 0.1], ["Te", 0.6123, 0.3312, 1.52, 0.1], ["Te", 0.6123, 0.6688, 1.52, 0.1], ["Te", 0.8877, 0.1688, 1.52, -0.1], ["Te", 0.8877, 0.8312, 1.52, -0.1], ["Te", 0.5888, 0.0, 1.705, 0.02], ["Te", 0.9112, 0.5, 1.705, -0.02], ["Te", 0.1751, 0.3447, 1.934, -0.03], ["Te", 0.1751, 0.6553, 1.934, -0.03], ["Te", 0.3249, 0.1553, 1.934, 0.03], ["Te", 0.3249, 0.8447, 1.934, 0.03], ["Te", 0.0602, 0.0, 2.079, -0.02], ["Te", 0.4398, 0.5, 2.079, 0.02]], "relaxed_in": "r²SCAN+rVV10"}, "bulk_crystal": {"cell": {"a": 8.069, "b": 11.34, "c": 11.637, "beta": 117.85}, "sites": [["Mn", "4e", 0.0018, 0, 0.1662], ["Mn", "4e", 0.0079, 0.2278, 0.5022], ["Te", "4e", 0.2075, 0.6133, 0.2359], ["Te", "4e", 0.21, 0.6144, 0.9004], ["Te", "4e", 0.236, 0.5883, 0.5759], ["Te", "4e", 0.2702, 0.1768, 0.2436], ["Te", "4e", 0.2706, 0.1737, 0.9326], ["Te", "4e", 0.2937, 0.057, 0.5953]], "relaxed_in": "r²SCAN+rVV10", "starting_structure": "a guess, made by putting other elements into another crystal's structure, and relaxing or resizing it with learned potentials"}}, "values": {"exfoliation_energy_meV_per_Å2": 20.2, "exfoliation_energy_meV_per_atom": 83, "layer_band_gap_eV": 0.0, "layer_work_function_eV": 4.95, "layer_magnetic_order": "antiferromagnetic", "layer_thickness_between_outermost_nuclei_Å": 4.16, "layer_strain_when_freed_percent": {"least": -0.6, "greatest": -0.1}, "layer_spacing_in_the_crystal_Å": 7.13, "shortest_contact_between_layers_Å": 3.95}, "ground_state": {"method": "r²SCAN+rVV10", "program": "dft", "energy_above_hull_meV_per_atom": 56, "magnetic_order": "antiferromagnetic"}, "notes_on_the_results": {"notes": ["The layer's bands touch or nearly do, so in this method any gap is under 0.05 eV.", "The remaining notes are on the crystal's structure and ground state.", "Against the structure on which the magnetic orders were first compared, the lowest one's relaxation strains the crystal by up to 1.2% and shifts atoms by up to 0.12 Å."]}, "run_times": {"this_property": ["r²SCAN+rVV10 single point, 11 runs (spin-polarised): from 85 s (32 atoms, 25 k-points, cell with vacuum) to 16 min (64 atoms, 5×5×5 k-mesh) on 16 vCPUs, summing to 1.7 h.", "r²SCAN+rVV10 single point (64 atoms, 5×5×5 k-mesh, spin-polarised): 12 min on 32 vCPUs (Intel Xeon).", "r²SCAN+rVV10 relaxation in a fixed cell, 5 runs (32 atoms, 25 k-points, spin-polarised, cell with vacuum): from 2.5 min to 5.1 min (both of those: 5 steps) on 16 vCPUs (Intel Xeon), summing to 17 min.", "r²SCAN+rVV10 single point with band energies, 3 runs (32 atoms, 25 k-points, spin-polarised, cell with vacuum): from 3.4 min (bands at 30 k-points) to 11 min (bands at 73 k-points) on 16 vCPUs (Intel Xeon), summing to 23 min.", "Together these used 45 vCPU-hours."]}}